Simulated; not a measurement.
{"formula": "Cs2KGa3F12", "space_group": "R-3m", "property": "refractive index and optical absorption", "method": {"name": "r²SCAN by independent particles, moved to HSE06's gap, without excitons, local fields, phonons or spin–orbit coupling", "program": "dft", "known_error": "In our tests on 54 crystals with direct gaps over 1.2 eV, it missed the refractive index measured below the gap by 3% on average, while Abbe numbers were about a quarter too high, and absorption near the edge was often only half the measured."}, "notes": ["The onsets rest on HSE06's gap, which is too narrow in such halides, and leave out excitons, which lower a real edge and so take back part of that error. In our tests on five, that gap lay from 1.5 eV under the measured edge of absorption to 0.3 above it.", "The remaining notes are on the crystal's structure and ground state.", "The gap of a halide in r²SCAN is typically 25 to 35% too narrow, by our tests."], "structure": {"cell": {"a": 7.381, "c": 18.525}, "sites": [["Cs", "6c", 0, 0, 0.385], ["K", "3a", 0, 0, 0], ["Ga", "9d", 0.5, 0, 0.5], ["F", "18h", 0.1266, 0.8734, 0.157], ["F", "18h", 0.1522, 0.8478, 0.7354]], "relaxed_in": "r²SCAN", "starting_structure": "a calculated one from the Alexandria database"}, "values": {"refractive_index_at_long_wavelengths": 1.45, "electronic_permittivity": 2.1, "refractive_index_at_589_nm": 1.46, "refractive_index_at_589_nm_by_polarisation": {"across c": 1.45, "along c": 1.46}, "birefringence_at_long_wavelengths": 0.011, "birefringence_at_589_nm": 0.012, "abbe_number": 97, "onset_of_direct_absorption_at_1_per_μm_eV": 8.26, "onset_above_band_gap_eV": 0.17, "onset_of_direct_absorption_at_10_per_μm_eV": 9.06, "direct_absorption_at_589_nm_per_μm": 0, "efficiency_of_an_ideal_solar_cell_0.5_μm_thick_by_direct_absorption_percent": 0.0}, "ground_state": {"method": "r²SCAN", "program": "dft", "energy_above_hull_meV_per_atom": 0, "magnetic_order": "none"}, "notes_on_the_results": {"notes": ["Every transition is moved up by 1.44 eV, which makes the least direct gap 8.12 eV, as in HSE06. The band gap in HSE06 is 8.09 eV, and without phonons nothing is absorbed between the two.", "The transition across r²SCAN's least direct gap, at Γ, is forbidden or nearly so: its Kane energy 2|p|²/m is under 0.01 eV. The first transition at that point whose mean Kane energy is 1 eV or more lies 0.11 eV higher.", "Some polarisation reaches 1 per μm at 8.25 eV, and at 8.62 eV all of them do, a spread of 0.38 eV. By axis, it is first reached at 8.25 eV across c and 8.62 eV along c.", "Up to 15 eV, the mean ε₂, smoothed by 0.1 eV, has peaks of 1.0 at 10.4 eV, 1.6 at 12.3 eV, 1.4 at 13.1 eV and 1.6 at 14.1 eV."]}, "run_times": {"this_property": ["HSE06 single point with band energies (18 atoms, 16 k-points, bands at 2 k-points): 34 s on 16 vCPUs (Intel Xeon).", "r²SCAN single point with independent-particle optics (18 atoms, 4×4×4 k-mesh, 144 bands, k·p interpolation between the k-points): 45 s on 4 vCPUs (AMD EPYC).", "r²SCAN single point with independent-particle optics (18 atoms, 4×4×4 k-mesh, 1 k-point for the optics, 44 empty bands): 13 s on 4 vCPUs (AMD EPYC).", "Together these used 13 vCPU-minutes."]}}